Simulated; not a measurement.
{"formula": "Cu2CdSnSe2S2", "space_group": "Fmm2", "property": "point defect", "of": {"defect": "Li on Cd's site"}, "method": {"name": "HSE06 supercell at one k-point, with the atoms held where r²SCAN left them after a search in PBEsol, and corrected for its size", "program": "VASP 6.6.1, with our DFT code for the band gap and the permittivities, and pydefect 0.10.1 for the correction"}, "notes": ["Only the nearest neighbours are listed, so longer bonds may be left out.", "A shallow level's depth isn't the hybrid's own, since the model takes its mass and permittivity from the study in r²SCAN.", "The remaining notes are on the crystal's structure and ground state.", "r²SCAN puts Cu's and Ag's filled d levels too high, so such a compound's gap is typically 0.6 to 1.1 eV too narrow, and can close."], "caution": "Some of these results are doubtful; see the notes after them.", "structure": {"cell": {"a": 8.08, "b": 8.071, "c": 11.194}, "sites": [["Cu", "8b", 0.25, 0.25, 0], ["Cd", "4a", 0, 0, 0.2282], ["Sn", "4a", 0, 0, 0.7345], ["Se", "8d", 0.2464, 0, 0.8776], ["S", "8c", 0, 0.2393, 0.5976]], "relaxed_in": "r²SCAN", "starting_structure": "a calculated one from the Open Quantum Materials Database"}, "values": {"host_band_gap_eV": 0.86, "stable_charges": [0, -1], "transition_levels": [{"charges": "0/-1", "above_valence_band_eV": 0.05, "below_conduction_band_eV": 0.81, "kind": "shallow acceptor"}]}, "ground_state": {"method": "r²SCAN", "program": "our DFT code", "energy_above_hull_meV_per_atom": 20, "magnetic_order": "none"}, "notes_on_the_results": {"notes": ["Charges from +1 to −1 were calculated, in a supercell of 48 atoms whose images lie 10.6 Å apart. There, at one mean-value k-point, away from Γ, VASP relaxed seven defect structures with PBEsol, and then, with r²SCAN, the best at each charge that the defect held. A relaxation stops, often at its first step in the second functional, once it is predicted to gain under 4 meV more in the first or 8 meV in the second, and that gain is counted. One that runs out of steps may have up to 50 meV left. The size correction (after Kumagai and Oba) uses a static permittivity of 12.5 to 12.8 by axis, from our DFT code's perturbation theory with r²SCAN. That functional gives this crystal a direct gap of only 0.19 eV, so the permittivity is a rough one, from a coarse k-mesh that avoids the points of high symmetry.", "VASP then ran HSE06 on two of the defect's structures and on the perfect cell, with the atoms held. Those are the states that were stable in r²SCAN or might become so, and the hybrid hasn't tested any other charge. The valence-band top is the perfect cell's highest level, moved by r²SCAN's step from its k-point to the true top, and the gap of 0.9 eV is HSE06's by our DFT code. These values leave out spin–orbit coupling, which narrows the ground state's gap by 0.02 eV.", "As the Fermi level rises through the gap, the defect's charge goes from 0 to −1. (0/−1) is shallow: no deeper state of its hole was found, and a hydrogen-like model with a calculated band mass of 0.58 free-electron masses binds it by roughly 0.049 eV. No positive state was found to be stable in the gap.", "Counting from the valence-band top, the study from r²SCAN's energies, in the same gap, has (0/−1) shallow, about 0.049 eV from the valence-band top by a hydrogen-like model.", "At a charge of −1, it has 2 S at 2.47 Å and 2 Se at 2.57 Å, where Cd had 2 S at 2.56 Å and 2 Se at 2.64 Å.", "In HSE06 some of the charge is in a band at a charge of 0, so that state is left out.", "These further numbers aren't settled. A state at a charge of 0 isn't counted, since some of the charge is in a band. If it is counted, then by HSE06's own states, at 0 and −1, (0/−1) lies 0.17 eV above the valence-band top. The energy of so spread a hole depends on the cell. At its one k-point, the perfect crystal's highest filled level lies 0.12 eV below the valence-band top, and the hole gains up to 0.12 eV by exchange with itself."], "on_the_method": {"known_error": "Only two deep acceptors' levels were checked, which were 0.06 and 0.13 eV deeper than measured."}}, "run_times": {"this_property": ["Our DFT code, r²SCAN single point (8 atoms, 4×4×4 k-mesh): 8 s on 4 vCPUs (AMD EPYC).", "Our DFT code, HSE06 single point with band energies, 2 runs (8 atoms, 75 k-points): 71 s (bands at 2 k-points) and 96 s (bands at 4 k-points) on 16 vCPUs (AMD EPYC).", "Our DFT code, HSE06 single point (8 atoms, 75 k-points): 55 s on 16 vCPUs (AMD EPYC).", "Our DFT code, r²SCAN single point with band energies (8 atoms, 5×5×5 k-mesh, bands at 4 k-points): 13 s on 4 vCPUs (AMD EPYC).", "Our DFT code, r²SCAN DFPT permittivity and Born charges with their ground state (8 atoms, 4×4×4 k-mesh): 3.3 min on 16 vCPUs (AMD EPYC).", "Our DFT code, r²SCAN DFPT Γ-point phonons with their ground state (8 atoms, 4×4×4 k-mesh): 11 min on 16 vCPUs (AMD EPYC).", "pydefect, finite-size charge corrections, 7 runs: 2 to 3 s each on 4 vCPUs, summing to 15 s.", "Its runs, timed or not, include those on the perfect crystal, and the semilocal search for the defect's structures."]}}